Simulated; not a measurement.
{"formula": "KBi4F13", "space_group": "I-4", "property": "point defect", "of": {"defect": "F vacancy", "site": ["F", "2c", 0, 0.5, 0.25]}, "method": {"name": "r²SCAN supercell at one k-point, searched from several starting structures in PBEsol, corrected for its size, and set against HSE06's band edges", "program": "VASP 6.6.1, with our DFT code for the band edges and the permittivity, and pydefect 0.10.1 for the correction", "known_error": "Seven anion vacancies' levels were 0.6 eV from measured ones on average; formation energies were 0.5 eV off for Schottky and Frenkel pairs, nearly all in halides, and a like calculation of neutral oxygen vacancies was 0.8 eV off."}, "notes": ["In such a compound of Bi, HSE06's gap may be too wide as well as too narrow, and the levels' depths err with it. The edges' error also passes into the formation energies of charged states, and of those with a shallow or localised carrier.", "The remaining notes are on the crystal's structure and ground state.", "Without spin–orbit coupling, the gap in r²SCAN of a compound of Pb, Bi or Po can be far wider than the real one, as it is in PbTe and Bi₂Te₃.", "With spin–orbit coupling a gap in r²SCAN is usually too narrow, so it needn't be nearer the real one than the gap without."], "caution": "Some of these results are doubtful; see the notes after them.", "values": {"host_band_gap_eV": 6.61, "stable_charges": [1], "further_charges_may_be_stable": true, "transition_levels": [], "formation_energy_with_fermi_level_at_valence_band_top_eV": {"+1": -3.49}, "formation_energy_with_fermi_level_in_mid_gap_eV": -0.19, "growth_for_these_energies": {"favours_the_defect": "most", "chemical_potentials_from_elements_at_0_K_eV": {"F": -3.52}, "in_equilibrium_with": ["elemental Bi", "solid KBi₂F₇ (structure by analogy)"]}, "opposite_growth": {"chemical_potentials_from_elements_at_0_K_eV": {"F": -1.09}, "in_equilibrium_with": ["F₂ gas at 1000 K and 1 bar"], "adds_to_formation_energy_eV": 2.43}}, "structure": {"cell": {"a": 9.131, "c": 6.227}, "sites": [["K", "2a", 0, 0, 0], ["Bi", "8g", 0.0552, 0.2998, 0.5072], ["F", "2c", 0, 0.5, 0.25], ["F", "8g", 0.0636, 0.3579, 0.893], ["F", "8g", 0.0879, 0.8561, 0.6723], ["F", "8g", 0.118, 0.7664, 0.2759]], "relaxed_in": "r²SCAN", "starting_structure": "a guess, made by putting other elements into another crystal's structure, and relaxing or resizing it with learned potentials"}, "ground_state": {"method": "r²SCAN", "program": "our DFT code", "energy_above_hull_meV_per_atom": 0, "magnetic_order": "none"}, "notes_on_the_results": {"notes": ["Charges from +1 to −3 were calculated, in a supercell of 72 atoms whose images lie 11.1 Å apart. There, at one mean-value k-point, away from Γ, VASP relaxed 13 defect structures with PBEsol, and then, with r²SCAN, the best at each charge that the defect held. A relaxation stops, often at its first step in the second functional, once it is predicted to gain under 4 meV more in the first or 8 meV in the second, and that gain is counted. One that runs out of steps may have up to 50 meV left. The size correction (after Kumagai and Oba) uses a static permittivity of 19 to 31 by axis. Of three sites it is on the one that is lowest at a charge of +1, by 0.05 and 0.18 eV in PBEsol. Its other charges were started only there, and on another site its levels may differ. Of the four sites that F has, only three were calculated.", "Aligned by the mean electrostatic potential, HSE06's valence-band top lies 0.66 eV below r²SCAN's, and its conduction-band bottom 0.25 eV above r²SCAN's, whose gap is 5.69 eV with the supercell's settings. These values leave out spin–orbit coupling, which narrows the ground state's gap by 0.80 eV. Unless it is said below, a deep level stays put while those edges move, so its depth changes by that edge's shift.", "At a charge of +1, its 4 nearest Bi (at first 2.48 Å away) move about 0.1 Å outwards, and its 8 nearest F (at first 2.64 to 2.67 Å away) move by up to 0.5 Å inwards. At a charge of −1, its 4 nearest Bi (at first 2.48 Å away) move about 0.2 Å inwards, and its 8 nearest F (at first 2.64 to 2.67 Å away) move about 0.05 Å outwards. At a charge of −3, its 4 nearest Bi (at first 2.48 Å away) move by 0.2 to 0.7 Å inwards, and its 8 nearest F (at first 2.64 to 2.67 Å away) move by up to 0.7 Å outwards and 0.2 Å inwards.", "The following capture's numbers are only for information, and aren't settled, since the energy of one of its two charges isn't. At a charge of −1 the defect can capture a hole from the valence-band top, which frees 4.54 eV. The atoms then move, by 6.4 amu^½ Å in mass-weighted distance, and give 1.36 eV to phonons, so the emission peaks at 3.18 eV. Of that relaxation, 0.53 eV is the correction for the cell's size, mostly for the ions' polarisation beyond it. The motion and its forces are only those within the cell. By the forces that set off that motion, the phonons' mean energy is 34 meV, and so the Huang–Rhys factor is 40. That makes the band 0.50 eV wide at half its height in the cold, and 0.66 eV at 300 K. The two states' parabolas cross 1.9 eV up, which is the classical barrier to capture without light. Any error in HSE06's gap passes into these energies. This capture is at the level (0/−1), 4.54 eV above the valence-band top and 2.07 eV below the conduction-band bottom. That isn't among the levels above, since the state at a charge of 0 misses being stable by 0.43 eV where it comes nearest. In that state, with one unpaired electron and 53% of the atoms' spin on two Bi, its 4 nearest Bi (at first 2.48 Å away) move by up to 0.2 Å inwards, and its 8 nearest F (at first 2.64 to 2.67 Å away) move by up to 0.1 Å outwards and 0.1 Å inwards.", "At a charge of −3 the defect has more electrons than its kind usually holds. The extra electrons may be trapped on the host's atoms beside it, and no run shows whether they would be lower if trapped far away.", "At a charge of −1, but for the move of the conduction-band bottom to HSE06's, electrons are bound hardly more deeply than in the perfect crystal, if at all, and may lie on the host. So that charge isn't counted. At a charge of −3, but for the move of the conduction-band bottom to HSE06's, electrons are bound hardly more deeply than in the perfect crystal, if at all, and may lie on the host. So that charge isn't counted. A separate search, for the crystal's doping limits, found this defect lower, with a formation energy at the valence-band top of −4.28 eV at a charge of +2 and 6.26 eV at −1, though perhaps on another site. So a stable charge or a level may be missing or wrong here. Whether a charge more negative than +1 is stable isn't known, since that turns on an energy that this method can't give.", "These numbers aren't settled, and are only for information. With the Fermi level at the valence-band top, the formation energy came out at 1.90 eV at a charge of 0, 6.44 eV at −1, 11.92 eV at −2 and 17.04 eV at −3. Counted from the valence-band top, the runs put the level (+1/−1) at 4.96 eV and the level (−1/−3) at 5.30 eV.", "F₂ is taken as no richer than at 1000 K and 1 bar, and all else is at 0 K. With the Fermi level less than 3.49 eV above the valence-band top its energy is below zero, so it would form until it had pushed the Fermi level back."]}, "run_times": {"this_property": ["Our DFT code, HSE06 single point with band energies (18 atoms, 3×3×3 k-mesh, bands at 3 k-points): 64 s on 16 vCPUs (Intel Xeon).", "Our DFT code, r²SCAN single point with band energies (18 atoms, 5×5×5 k-mesh, bands at 4 k-points): 26 s on 4 vCPUs (Intel Xeon).", "Our DFT code, r²SCAN DFPT Γ-point phonons, permittivity and Born charges with their ground state (18 atoms, 32 k-points, further k-points of its own for the field's response): 33 s on 16 vCPUs (AMD EPYC).", "pydefect, finite-size charge corrections, 15 runs: 1 to 3 s each on 4 vCPUs, summing to 27 s.", "Its runs, timed or not, include those on the perfect crystal, and any on an element, but not those behind its hull of competing phases."]}}